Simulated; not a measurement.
{"series": "abstraction by a radical, as the face changes (reaction: NH₂(g) + H* → NH₃(g); crystal: 4H-SiC; cover of the other sites: H)", "what_changes": "the face", "about": "These values are gathered from the members' own records, and the series may have further members that aren't given here. A pair of members is compared in the methods that have both. The methods disagree on it if two put it in opposite orders, each by more than any stated margin, and it's otherwise too close to tell if one is within that margin. Signs are counted likewise. A percentage is null where the mean size is within the margin. Agreement between methods doesn't show that they're right.", "quantities": [{"quantity": "the barrier from the lowest earlier minimum on the surface to the saddle, in eV", "methods_and_checks": ["Plane-wave PAW DFT on slabs in VASP 6.6.1, with no zero-point terms. A learned potential proposed the structures, r²SCAN+rVV10 converged them, and any other method is a single point on those. This sort of step missed our check against measurements. Against 3 measured activation energies for an H atom to take hydrogen from silicon or diamond, with zero-point terms added and the lowest of our mechanisms for each, r²SCAN+rVV10 was off by 0.15 eV on average (131% of their mean size), and too low in each. Most of that error is diamond's, as silicon has almost no barrier. These checks, and any counts of repeated searches, are from calculations in our DFT code, another code. On our DFT code's structures for 81 cases, VASP's barriers and energies differed from that code's by a mean 0.016 eV in r²SCAN+rVV10 (1.4% of their mean size), by 0.009 eV or less in HSE06-D3(BJ) and RPBE (under 1%), and by 0.031 eV in rev-vdW-DF2 (3%). In the 38 quickest of 64 cases that were repeated whole, r²SCAN+rVV10's values differed by a median 0.013 eV (1%). But three of those searches ended with another path or site, and had values up to fourfold, or 1.5 eV, apart. RPBE has no dispersion term, so can put a state that dispersion binds, as it does a large adsorbed molecule, far too high. The methods' agreement is therefore also counted without it. A value “on a cluster” is a hybrid's on the slab, corrected to the named method on a cluster that is cut from it, and so isn't independent of that hybrid's."], "members": [{"member": "(000-1), at a surface C atom", "r²SCAN+rVV10": 0.08, "CCSD(T) on a cluster": 0.3, "HSE06-D3(BJ)": 0.15, "rev-vdW-DF2": -0.05, "RPBE": 0.07, "ωB97M-V on a cluster": 0.3}, {"member": "(0001), at a surface Si atom", "r²SCAN+rVV10": 0.02, "CCSD(T) on a cluster": 0.16, "HSE06-D3(BJ)": 0.03, "rev-vdW-DF2": -0.07, "RPBE": 0.02, "ωB97M-V on a cluster": 0.14}], "agreement": {"margin": 0.03, "all methods but CCSD(T) on a cluster and RPBE and ωB97M-V on a cluster": {"on_each_member's_sign": {"agree": 0, "disagree": 1, "too_close_to_tell": 1}, "on_each_pair's_order": {"agree": 0, "disagree": 0, "too_close_to_tell": 1}}, "all methods": {"on_each_member's_sign": {"agree": 0, "disagree": 2}, "on_each_pair's_order": {"agree": 0, "disagree": 0, "too_close_to_tell": 1}}, "HSE06-D3(BJ) against r²SCAN+rVV10": {"on_each_member's_sign": {"agree": 1, "disagree": 0, "too_close_to_tell": 1}, "on_each_pair's_order": {"agree": 1, "disagree": 0}, "mean_difference": 0.04, "mean_absolute_difference_as_percent_of_the_mean_size": 80.0, "mean_absolute_difference_in_changes_between_members_as_percent_of_their_mean_size": 100.0}, "rev-vdW-DF2 against r²SCAN+rVV10": {"on_each_member's_sign": {"agree": 0, "disagree": 1, "too_close_to_tell": 1}, "on_each_pair's_order": {"agree": 0, "disagree": 0, "too_close_to_tell": 1}, "mean_difference": -0.11, "mean_absolute_difference_as_percent_of_the_mean_size": 220.0, "mean_absolute_difference_in_changes_between_members_as_percent_of_their_mean_size": 66.7}, "CCSD(T) on a cluster against r²SCAN+rVV10": {"on_each_member's_sign": {"agree": 1, "disagree": 0, "too_close_to_tell": 1}, "on_each_pair's_order": {"agree": 1, "disagree": 0}, "mean_difference": 0.18, "mean_absolute_difference_as_percent_of_the_mean_size": 360.0, "mean_absolute_difference_in_changes_between_members_as_percent_of_their_mean_size": 133.3}, "RPBE against r²SCAN+rVV10": {"on_each_member's_sign": {"agree": 1, "disagree": 0, "too_close_to_tell": 1}, "on_each_pair's_order": {"agree": 1, "disagree": 0}, "mean_difference": -0.005, "mean_absolute_difference_as_percent_of_the_mean_size": 10.0, "mean_absolute_difference_in_changes_between_members_as_percent_of_their_mean_size": 16.7}, "ωB97M-V on a cluster against r²SCAN+rVV10": {"on_each_member's_sign": {"agree": 1, "disagree": 0, "too_close_to_tell": 1}, "on_each_pair's_order": {"agree": 1, "disagree": 0}, "mean_difference": 0.17, "mean_absolute_difference_as_percent_of_the_mean_size": 340.0, "mean_absolute_difference_in_changes_between_members_as_percent_of_their_mean_size": 166.7}}}, {"quantity": "the largest rise on the whole way from the reactants to the products, any desorption included, in eV", "methods_and_checks": ["Plane-wave PAW DFT on slabs in VASP 6.6.1, with no zero-point terms. A learned potential proposed the structures, r²SCAN+rVV10 converged them, and any other method is a single point on those. This sort of step missed our check against measurements. Against 3 measured activation energies for an H atom to take hydrogen from silicon or diamond, with zero-point terms added and the lowest of our mechanisms for each, r²SCAN+rVV10 was off by 0.15 eV on average (131% of their mean size), and too low in each. Most of that error is diamond's, as silicon has almost no barrier. These checks, and any counts of repeated searches, are from calculations in our DFT code, another code. On our DFT code's structures for 81 cases, VASP's barriers and energies differed from that code's by a mean 0.016 eV in r²SCAN+rVV10 (1.4% of their mean size), by 0.009 eV or less in HSE06-D3(BJ) and RPBE (under 1%), and by 0.031 eV in rev-vdW-DF2 (3%). In the 38 quickest of 64 cases that were repeated whole, r²SCAN+rVV10's values differed by a median 0.013 eV (1%). But three of those searches ended with another path or site, and had values up to fourfold, or 1.5 eV, apart. RPBE has no dispersion term, so can put a state that dispersion binds, as it does a large adsorbed molecule, far too high. The methods' agreement is therefore also counted without it. A value “on a cluster” is a hybrid's on the slab, corrected to the named method on a cluster that is cut from it, and so isn't independent of that hybrid's."], "members": [{"member": "(000-1), at a surface C atom", "r²SCAN+rVV10": 0.22, "CCSD(T) on a cluster": 0.3, "HSE06-D3(BJ)": 0.24, "rev-vdW-DF2": 0.23, "RPBE": 0.1, "ωB97M-V on a cluster": 0.3}, {"member": "(0001), at a surface Si atom", "r²SCAN+rVV10": 0.13, "CCSD(T) on a cluster": 0.16, "HSE06-D3(BJ)": 0.15, "rev-vdW-DF2": 0.14, "RPBE": 0.05, "ωB97M-V on a cluster": 0.14}], "agreement": {"margin": 0.03, "all methods but CCSD(T) on a cluster and RPBE and ωB97M-V on a cluster": {"on_each_member's_sign": {"agree": 2, "disagree": 0}, "on_each_pair's_order": {"agree": 1, "disagree": 0}}, "all methods": {"on_each_member's_sign": {"agree": 2, "disagree": 0}, "on_each_pair's_order": {"agree": 1, "disagree": 0}}, "HSE06-D3(BJ) against r²SCAN+rVV10": {"on_each_member's_sign": {"agree": 2, "disagree": 0}, "on_each_pair's_order": {"agree": 1, "disagree": 0}, "mean_difference": 0.02, "mean_absolute_difference_as_percent_of_the_mean_size": 11.4, "mean_absolute_difference_in_changes_between_members_as_percent_of_their_mean_size": 0.0}, "rev-vdW-DF2 against r²SCAN+rVV10": {"on_each_member's_sign": {"agree": 2, "disagree": 0}, "on_each_pair's_order": {"agree": 1, "disagree": 0}, "mean_difference": 0.01, "mean_absolute_difference_as_percent_of_the_mean_size": 5.7, "mean_absolute_difference_in_changes_between_members_as_percent_of_their_mean_size": 0.0}, "CCSD(T) on a cluster against r²SCAN+rVV10": {"on_each_member's_sign": {"agree": 2, "disagree": 0}, "on_each_pair's_order": {"agree": 1, "disagree": 0}, "mean_difference": 0.055, "mean_absolute_difference_as_percent_of_the_mean_size": 31.4, "mean_absolute_difference_in_changes_between_members_as_percent_of_their_mean_size": 55.6}, "RPBE against r²SCAN+rVV10": {"on_each_member's_sign": {"agree": 2, "disagree": 0}, "on_each_pair's_order": {"agree": 1, "disagree": 0}, "mean_difference": -0.1, "mean_absolute_difference_as_percent_of_the_mean_size": 57.1, "mean_absolute_difference_in_changes_between_members_as_percent_of_their_mean_size": 44.4}, "ωB97M-V on a cluster against r²SCAN+rVV10": {"on_each_member's_sign": {"agree": 2, "disagree": 0}, "on_each_pair's_order": {"agree": 1, "disagree": 0}, "mean_difference": 0.045, "mean_absolute_difference_as_percent_of_the_mean_size": 25.7, "mean_absolute_difference_in_changes_between_members_as_percent_of_their_mean_size": 77.8}}}, {"quantity": "the saddle's energy from the gas, in eV", "methods_and_checks": ["Plane-wave PAW DFT on slabs in VASP 6.6.1, with no zero-point terms. A learned potential proposed the structures, r²SCAN+rVV10 converged them, and any other method is a single point on those. This sort of step missed our check against measurements. Against 3 measured activation energies for an H atom to take hydrogen from silicon or diamond, with zero-point terms added and the lowest of our mechanisms for each, r²SCAN+rVV10 was off by 0.15 eV on average (131% of their mean size), and too low in each. Most of that error is diamond's, as silicon has almost no barrier. These checks, and any counts of repeated searches, are from calculations in our DFT code, another code. On our DFT code's structures for 81 cases, VASP's barriers and energies differed from that code's by a mean 0.016 eV in r²SCAN+rVV10 (1.4% of their mean size), by 0.009 eV or less in HSE06-D3(BJ) and RPBE (under 1%), and by 0.031 eV in rev-vdW-DF2 (3%). In the 38 quickest of 64 cases that were repeated whole, r²SCAN+rVV10's values differed by a median 0.013 eV (1%). But three of those searches ended with another path or site, and had values up to fourfold, or 1.5 eV, apart. RPBE has no dispersion term, so can put a state that dispersion binds, as it does a large adsorbed molecule, far too high. The methods' agreement is therefore also counted without it. A value “on a cluster” is a hybrid's on the slab, corrected to the named method on a cluster that is cut from it, and so isn't independent of that hybrid's."], "members": [{"member": "(000-1), at a surface C atom", "r²SCAN+rVV10": -0.08, "CCSD(T) on a cluster": 0.18, "HSE06-D3(BJ)": -0.01, "rev-vdW-DF2": -0.24, "RPBE": 0.1, "ωB97M-V on a cluster": 0.16}, {"member": "(0001), at a surface Si atom", "r²SCAN+rVV10": -0.11, "CCSD(T) on a cluster": 0.07, "HSE06-D3(BJ)": -0.1, "rev-vdW-DF2": -0.22, "RPBE": 0.05, "ωB97M-V on a cluster": 0.03}], "agreement": {"margin": 0.03, "all methods but CCSD(T) on a cluster and RPBE and ωB97M-V on a cluster": {"on_each_member's_sign": {"agree": 1, "disagree": 0, "too_close_to_tell": 1}, "on_each_pair's_order": {"agree": 0, "disagree": 0, "too_close_to_tell": 1}}, "all methods": {"on_each_member's_sign": {"agree": 0, "disagree": 2}, "on_each_pair's_order": {"agree": 0, "disagree": 0, "too_close_to_tell": 1}}, "HSE06-D3(BJ) against r²SCAN+rVV10": {"on_each_member's_sign": {"agree": 1, "disagree": 0, "too_close_to_tell": 1}, "on_each_pair's_order": {"agree": 0, "disagree": 0, "too_close_to_tell": 1}, "mean_difference": 0.04, "mean_absolute_difference_as_percent_of_the_mean_size": 42.1, "mean_absolute_difference_in_changes_between_members_as_percent_of_their_mean_size": null}, "rev-vdW-DF2 against r²SCAN+rVV10": {"on_each_member's_sign": {"agree": 2, "disagree": 0}, "on_each_pair's_order": {"agree": 0, "disagree": 0, "too_close_to_tell": 1}, "mean_difference": -0.135, "mean_absolute_difference_as_percent_of_the_mean_size": 142.1, "mean_absolute_difference_in_changes_between_members_as_percent_of_their_mean_size": null}, "CCSD(T) on a cluster against r²SCAN+rVV10": {"on_each_member's_sign": {"agree": 0, "disagree": 2}, "on_each_pair's_order": {"agree": 0, "disagree": 0, "too_close_to_tell": 1}, "mean_difference": 0.22, "mean_absolute_difference_as_percent_of_the_mean_size": 231.6, "mean_absolute_difference_in_changes_between_members_as_percent_of_their_mean_size": null}, "RPBE against r²SCAN+rVV10": {"on_each_member's_sign": {"agree": 0, "disagree": 2}, "on_each_pair's_order": {"agree": 0, "disagree": 0, "too_close_to_tell": 1}, "mean_difference": 0.17, "mean_absolute_difference_as_percent_of_the_mean_size": 178.9, "mean_absolute_difference_in_changes_between_members_as_percent_of_their_mean_size": null}, "ωB97M-V on a cluster against r²SCAN+rVV10": {"on_each_member's_sign": {"agree": 0, "disagree": 1, "too_close_to_tell": 1}, "on_each_pair's_order": {"agree": 0, "disagree": 0, "too_close_to_tell": 1}, "mean_difference": 0.19, "mean_absolute_difference_as_percent_of_the_mean_size": 200.0, "mean_absolute_difference_in_changes_between_members_as_percent_of_their_mean_size": null}}}, {"quantity": "the adsorption energy, in eV", "methods_and_checks": ["Plane-wave PAW DFT on slabs in VASP 6.6.1, with no zero-point terms. A learned potential proposed the structures, r²SCAN+rVV10 converged them, and any other method is a single point on those. This sort of step missed our check against measurements. Against 3 measured activation energies for an H atom to take hydrogen from silicon or diamond, with zero-point terms added and the lowest of our mechanisms for each, r²SCAN+rVV10 was off by 0.15 eV on average (131% of their mean size), and too low in each. Most of that error is diamond's, as silicon has almost no barrier. These checks, and any counts of repeated searches, are from calculations in our DFT code, another code. On our DFT code's structures for 81 cases, VASP's barriers and energies differed from that code's by a mean 0.016 eV in r²SCAN+rVV10 (1.4% of their mean size), by 0.009 eV or less in HSE06-D3(BJ) and RPBE (under 1%), and by 0.031 eV in rev-vdW-DF2 (3%). In the 38 quickest of 64 cases that were repeated whole, r²SCAN+rVV10's values differed by a median 0.013 eV (1%). But three of those searches ended with another path or site, and had values up to fourfold, or 1.5 eV, apart. RPBE has no dispersion term, so can put a state that dispersion binds, as it does a large adsorbed molecule, far too high. The methods' agreement is therefore also counted without it. A value “on a cluster” is a hybrid's on the slab, corrected to the named method on a cluster that is cut from it, and so isn't independent of that hybrid's."], "members": [{"member": "(000-1), at a surface C atom", "r²SCAN+rVV10": -0.16, "CCSD(T) on a cluster": -0.13, "HSE06-D3(BJ)": -0.16, "rev-vdW-DF2": -0.19, "RPBE": 0.03, "ωB97M-V on a cluster": -0.14}, {"member": "(0001), at a surface Si atom", "r²SCAN+rVV10": -0.13, "CCSD(T) on a cluster": -0.09, "HSE06-D3(BJ)": -0.14, "rev-vdW-DF2": -0.15, "RPBE": 0.03, "ωB97M-V on a cluster": -0.11}], "agreement": {"margin": 0.03, "all methods but CCSD(T) on a cluster and RPBE and ωB97M-V on a cluster": {"on_each_member's_sign": {"agree": 2, "disagree": 0}, "on_each_pair's_order": {"agree": 0, "disagree": 0, "too_close_to_tell": 1}}, "all methods": {"on_each_member's_sign": {"agree": 0, "disagree": 0, "too_close_to_tell": 2}, "on_each_pair's_order": {"agree": 0, "disagree": 0, "too_close_to_tell": 1}}, "HSE06-D3(BJ) against r²SCAN+rVV10": {"on_each_member's_sign": {"agree": 2, "disagree": 0}, "on_each_pair's_order": {"agree": 0, "disagree": 0, "too_close_to_tell": 1}, "mean_difference": -0.005, "mean_absolute_difference_as_percent_of_the_mean_size": 3.4, "mean_absolute_difference_in_changes_between_members_as_percent_of_their_mean_size": null}, "rev-vdW-DF2 against r²SCAN+rVV10": {"on_each_member's_sign": {"agree": 2, "disagree": 0}, "on_each_pair's_order": {"agree": 0, "disagree": 0, "too_close_to_tell": 1}, "mean_difference": -0.025, "mean_absolute_difference_as_percent_of_the_mean_size": 17.2, "mean_absolute_difference_in_changes_between_members_as_percent_of_their_mean_size": null}, "CCSD(T) on a cluster against r²SCAN+rVV10": {"on_each_member's_sign": {"agree": 2, "disagree": 0}, "on_each_pair's_order": {"agree": 0, "disagree": 0, "too_close_to_tell": 1}, "mean_difference": 0.035, "mean_absolute_difference_as_percent_of_the_mean_size": 24.1, "mean_absolute_difference_in_changes_between_members_as_percent_of_their_mean_size": null}, "RPBE against r²SCAN+rVV10": {"on_each_member's_sign": {"agree": 0, "disagree": 0, "too_close_to_tell": 2}, "on_each_pair's_order": {"agree": 0, "disagree": 0, "too_close_to_tell": 1}, "mean_difference": 0.175, "mean_absolute_difference_as_percent_of_the_mean_size": 120.7, "mean_absolute_difference_in_changes_between_members_as_percent_of_their_mean_size": null}, "ωB97M-V on a cluster against r²SCAN+rVV10": {"on_each_member's_sign": {"agree": 2, "disagree": 0}, "on_each_pair's_order": {"agree": 0, "disagree": 0, "too_close_to_tell": 1}, "mean_difference": 0.02, "mean_absolute_difference_as_percent_of_the_mean_size": 13.8, "mean_absolute_difference_in_changes_between_members_as_percent_of_their_mean_size": null}}}, {"quantity": "the reaction energy, in eV", "methods_and_checks": ["Plane-wave PAW DFT on slabs in VASP 6.6.1, with no zero-point terms. A learned potential proposed the structures, r²SCAN+rVV10 converged them, and any other method is a single point on those. This sort of step missed our check against measurements. Against 3 measured activation energies for an H atom to take hydrogen from silicon or diamond, with zero-point terms added and the lowest of our mechanisms for each, r²SCAN+rVV10 was off by 0.15 eV on average (131% of their mean size), and too low in each. Most of that error is diamond's, as silicon has almost no barrier. These checks, and any counts of repeated searches, are from calculations in our DFT code, another code. On our DFT code's structures for 81 cases, VASP's barriers and energies differed from that code's by a mean 0.016 eV in r²SCAN+rVV10 (1.4% of their mean size), by 0.009 eV or less in HSE06-D3(BJ) and RPBE (under 1%), and by 0.031 eV in rev-vdW-DF2 (3%). In the 38 quickest of 64 cases that were repeated whole, r²SCAN+rVV10's values differed by a median 0.013 eV (1%). But three of those searches ended with another path or site, and had values up to fourfold, or 1.5 eV, apart. RPBE has no dispersion term, so can put a state that dispersion binds, as it does a large adsorbed molecule, far too high. The methods' agreement is therefore also counted without it. A value “on a cluster” is a hybrid's on the slab, corrected to the named method on a cluster that is cut from it, and so isn't independent of that hybrid's."], "members": [{"member": "(000-1), at a surface C atom", "r²SCAN+rVV10": -0.41, "CCSD(T) on a cluster": -0.33, "HSE06-D3(BJ)": -0.39, "rev-vdW-DF2": -0.5, "RPBE": -0.51, "ωB97M-V on a cluster": -0.36}, {"member": "(0001), at a surface Si atom", "r²SCAN+rVV10": -0.88, "CCSD(T) on a cluster": -0.77, "HSE06-D3(BJ)": -0.91, "rev-vdW-DF2": -1.02, "RPBE": -1.04, "ωB97M-V on a cluster": -0.77}], "agreement": {"margin": 0.03, "all methods but CCSD(T) on a cluster and RPBE and ωB97M-V on a cluster": {"on_each_member's_sign": {"agree": 2, "disagree": 0}, "on_each_pair's_order": {"agree": 1, "disagree": 0}}, "all methods": {"on_each_member's_sign": {"agree": 2, "disagree": 0}, "on_each_pair's_order": {"agree": 1, "disagree": 0}}, "HSE06-D3(BJ) against r²SCAN+rVV10": {"on_each_member's_sign": {"agree": 2, "disagree": 0}, "on_each_pair's_order": {"agree": 1, "disagree": 0}, "mean_difference": -0.005, "mean_absolute_difference_as_percent_of_the_mean_size": 3.9, "mean_absolute_difference_in_changes_between_members_as_percent_of_their_mean_size": 10.6}, "rev-vdW-DF2 against r²SCAN+rVV10": {"on_each_member's_sign": {"agree": 2, "disagree": 0}, "on_each_pair's_order": {"agree": 1, "disagree": 0}, "mean_difference": -0.115, "mean_absolute_difference_as_percent_of_the_mean_size": 17.8, "mean_absolute_difference_in_changes_between_members_as_percent_of_their_mean_size": 10.6}, "CCSD(T) on a cluster against r²SCAN+rVV10": {"on_each_member's_sign": {"agree": 2, "disagree": 0}, "on_each_pair's_order": {"agree": 1, "disagree": 0}, "mean_difference": 0.095, "mean_absolute_difference_as_percent_of_the_mean_size": 14.7, "mean_absolute_difference_in_changes_between_members_as_percent_of_their_mean_size": 6.4}, "RPBE against r²SCAN+rVV10": {"on_each_member's_sign": {"agree": 2, "disagree": 0}, "on_each_pair's_order": {"agree": 1, "disagree": 0}, "mean_difference": -0.13, "mean_absolute_difference_as_percent_of_the_mean_size": 20.2, "mean_absolute_difference_in_changes_between_members_as_percent_of_their_mean_size": 12.8}, "ωB97M-V on a cluster against r²SCAN+rVV10": {"on_each_member's_sign": {"agree": 2, "disagree": 0}, "on_each_pair's_order": {"agree": 1, "disagree": 0}, "mean_difference": 0.08, "mean_absolute_difference_as_percent_of_the_mean_size": 12.4, "mean_absolute_difference_in_changes_between_members_as_percent_of_their_mean_size": 12.8}}}]}